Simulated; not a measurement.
{"formula": "CaNpO2Br", "space_group": "P2_1/m", "property": "relaxed structure and formation energy", "method": {"name": "r²SCAN", "program": "dft", "known_error": "On compounds of Pa to Cm in our tests, with or without rVV10, it missed over 50 measured formation enthalpies by 0.07 to 0.08 eV per atom and 147 volumes by 2.2% on average. Its competing phases and elements may have used any of our builds."}, "notes": ["A learned potential took the relaxation's first steps, and DFT finished it. No distortion of lower symmetry was looked for, except any that an order of spins or orbitals brings, so the crystal may be unstable against one.", "The values with spin–orbit coupling rest on a further run, with no atom moved and the spins started along c. All the others leave it out. With Pa to Cm we haven't tested the coupling's effect on the formation energy against measurement, and it can differ much between functionals and between programs.", "In our tests the cohesive energies of Th to Cm missed by up to 1 eV per atom.", "A label such as O1 counts that element's sites, in the structure's order.", "Our list of phases has no other structure of this formula, so none was compared.", "A partly filled 5f shell has several states in r²SCAN, and a calculation can end in one that is up to 0.1 eV per atom above the lowest, with another gap and another ranking of the magnetic orders.", "The moments on neptunium are the spins alone, without the orbital moment, which opposes the spin and is usually as large or larger. The real moments on neptunium, and their order, may be quite different, or they may vanish.", "Neptunium has no stable isotope, so this crystal is radioactive.", "Its gap is called direct or indirect in the zone of the magnetic cell, which is twice as large as the crystal's primitive cell and folds its bands. r²SCAN puts the filled 5f levels of neptunium too high and the empty ones too low, so the real gap may be much wider than r²SCAN's, as it was by 1.5 to 2 eV in our tests of three dioxides.", "With spin–orbit coupling a gap in r²SCAN is usually too narrow, so it needn't be nearer the real one than the gap without.", "r²SCAN can choose the wrong magnetic order, or give one to a crystal that really has none."], "values": {"formation_energy_eV_per_atom": -3.037, "energy_above_hull_meV_per_atom": 26, "cohesive_energy_eV_per_atom": 5.73, "band_gap_eV": 0.71, "gap_is_direct": true, "least_direct_gap_eV": 0.71, "density_g_per_cm3": 5.99, "volume_Å3_per_atom": 21.56, "magnetic_order": "antiferromagnetic", "kind_of_order_is_decided_in_this_method": true, "net_moment_μB_per_formula_unit": 0.0, "formation_energy_with_spin_orbit_eV_per_atom": -2.999, "band_gap_with_spin_orbit_eV": 0.53, "dimensions_of_bonding": 3, "is_polar": false, "nearest_neighbours_Å": {"Np–O": 2.17, "Ca–O": 2.27, "Ca–Br": 3.08}, "neighbours": {"Ca": "4 O (3 at 2.27 and 1 at 2.34 Å), 3 Br (1 at 3.08 and 2 at 3.68 Å), 2 Ca at 3.42 Å and 2 Np at 3.52 Å [1 more Br at 4.03 Å]", "Np": "4 O (1 at 2.17, 2 at 2.30 and 1 at 2.32 Å) and 3 Br (1 at 3.28 and 2 at 3.32 Å)", "O1": "3 Np (2 at 2.30 and 1 at 2.32 Å) and 1 Ca at 2.34 Å", "O2": "1 Np at 2.17 Å and 3 Ca at 2.27 Å", "Br": "3 Ca (1 at 3.08 and 2 at 3.68 Å) and 3 Np (1 at 3.28 and 2 at 3.32 Å)"}, "shortest_distances_of_other_pairs_Å": {"Np–Np": 3.69}, "lowest_mixture_of_other_formulas": [{"formula": "NpOBr", "space_group": "P4/nmm", "share_of_atoms": 0.6, "formation_energy_eV_per_atom": -2.959, "structure_is_by_analogy": true}, {"formula": "CaO", "space_group": "Fm-3m", "share_of_atoms": 0.4, "formation_energy_eV_per_atom": -3.219, "structure_is_from": "the Materials Project"}], "energy_above_that_mixture_meV_per_atom": 26}, "structure": {"cell": {"a": 6.731, "b": 4.162, "c": 7.9, "beta": 103.02}, "sites": [["Ca", "2e", 0.1456, 0.25, 0.4053], ["Np", "2e", 0.1704, 0.25, 0.9014], ["O", "2e", 0.9788, 0.25, 0.1108], ["O", "2e", 0.9936, 0.25, 0.6346], ["Br", "2e", 0.5321, 0.25, 0.2573]], "relaxed_in": "r²SCAN", "before_relaxation": {"source": "a calculated one from the Open Quantum Materials Database", "space_group": "P2_1/m", "cell": {"a": 6.684, "b": 4.259, "c": 7.863, "beta": 104.3}, "sites": [["Ca", "2e", 0.1415, 0.25, 0.4068], ["Np", "2e", 0.1731, 0.25, 0.9076], ["O", "2e", 0.9701, 0.25, 0.1065], ["O", "2e", 0.9885, 0.25, 0.6327], ["Br", "2e", 0.533, 0.25, 0.2652]]}}, "notes_on_the_results": {"notes": ["The hull is built from a list of measured and predicted phases of these elements, in the same method. Most of those were relaxed by a learned potential and then loosely by DFT, which in a few left the potential's cell as it was. Where a further search of such a phase's structure and magnetic order ended lower and lowers the hull, that result counts.", "Through its 4 O and 3 Br, Ca shares a face with 1 Np, edges with 6 Ca and 3 Np, and corners with 6 Np. Through its 4 O and 3 Br, Np shares a face with 1 Ca, edges with 3 Ca and 6 Np, and corners with 6 Ca.", "The formation energy is relative to fcc Ca, α-Np, O₂ molecules and solid Br₂.", "Spin–orbit coupling changes the gap by at most a third, and on average narrows the direct gaps by under a third of the least one, so the bands are taken not to be inverted by it."]}, "run_times": {"relaxation_and_ground_state": ["The learned potential PET-OMat, first guess at the structure, which DFT may not use (10 atoms): 9 s on 4 vCPUs (AMD EPYC).", "r²SCAN single point, 6 runs (10 atoms, spin-polarised): from 55 s (60 k-points, light settings) to 1.8 min (72 k-points, light settings) on 4 vCPUs (Intel Xeon), summing to 7.7 min.", "r²SCAN single point, 15 runs (spin-polarised): from 20 s (20 atoms, 30 k-points, light settings) to 2.6 min (10 atoms, 180 k-points) on 16 vCPUs (Intel Xeon), summing to 17 min.", "r²SCAN relaxation, 6 runs (spin-polarised): from 2.2 min (10 atoms, 96 k-points, 10 steps) to 3.8 min (10 atoms, 80 k-points, 5 steps) on 16 vCPUs (Intel Xeon), summing to 17 min.", "r²SCAN single point with band energies, 3 runs (20 atoms, spin-polarised): from 34 s (30 k-points, bands at 12 k-points) to 2.4 min (96 k-points, bands at 116 k-points) on 16 vCPUs (Intel Xeon), summing to 3.9 min.", "r²SCAN+SOC single point with band energies, 2 runs (20 atoms, 30 k-points): 10 min (bands at 12 k-points) and 32 min (with a search for the band edges over many further k-points) on 16 vCPUs (Intel Xeon).", "Together these used 22 vCPU-hours."]}}